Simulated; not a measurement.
{"formula": "Ge3TeSe2", "space_group": "P3m1", "property": "surface energy and band edges", "of": {"face": "(1 0 -1 3)", "terminations": ["Ge, with Se at 0.10 Å, Ge at 0.74 Å and Te at 1.01 Å beneath it as cut", "Se, with Ge at 0.09 Å and Te at 0.82 Å beneath it as cut"]}, "method": {"name": "r²SCAN+rVV10 on a slab", "program": "dft"}, "notes": ["The slab's two sides differ, so its energy and stress are their means, and any pair of numbers is in the order of the terminations.", "The slab is bare and stoichiometric. A learned potential (PET-OMat) chose its cut.", "The values leave out spin–orbit coupling.", "The remaining notes are on the crystal's structure and ground state.", "Without spin–orbit coupling, a narrow gap in r²SCAN+rVV10 of a compound of Sb, Te, Hg or Tl can be too wide as well as too narrow.", "With spin–orbit coupling a gap in r²SCAN+rVV10 is usually too narrow, so it needn't be nearer the real one than the gap without."], "caution": "Some of these results are doubtful; see the notes after them.", "values": {"mean_surface_energy_J_per_m2": null, "ionisation_energy_eV": null, "electron_affinity_eV": null}, "structure": {"cell": {"a": 4.007, "c": 10.456}, "sites": [["Ge", "1a", 0, 0, 0], ["Ge", "1b", "1/3", "2/3", 0.323], ["Ge", "1c", "2/3", "1/3", 0.6801], ["Te", "1a", 0, 0, 0.4702], ["Se", "1b", "1/3", "2/3", 0.8038], ["Se", "1c", "2/3", "1/3", 0.1246]], "relaxed_in": "r²SCAN+rVV10", "starting_structure": "a calculated one from the Open Quantum Materials Database", "slab": {"atoms": 48, "thickness_A": 19.7, "surface_cell": {"a": 4.01, "b": 14.89, "gamma": 82.3}}}, "ground_state": {"method": "r²SCAN+rVV10", "program": "dft", "energy_above_hull_meV_per_atom": 55, "magnetic_order": "none"}, "notes_on_the_results": {"notes": ["As cut, the slab seems to have an electric field inside, from a polar cut or from charge that passes between its sides, and it wasn't relaxed. Another termination of this face needn't have one. Such a field tilts a slab's levels, and makes its energy depend on its thickness. So its figures are unreliable, and none is given as a value.", "The cut breaks 5.1 Ge–Se (2.65 to 3.11 Å) and 3.4 Ge–Te (2.78 to 3.19 Å) bonds per nm², besides 6.8 Ge–Se (3.09 Å) contacts, for the two new faces together."], "on_the_method": {"known_error": "None applies, since it gives no value."}}, "run_times": {"this_property": ["The learned potential PET-OMat, first guess at the structure, which DFT may not use (6 atoms): 12 s on 4 vCPUs (Intel Xeon).", "The learned potential PET-OMat, screening and relaxations of candidate slabs, 6 runs (at most 128 atoms): from 22 s (1 face) to 2.7 min (13 faces) on 16 vCPUs, summing to 6.8 min.", "r²SCAN+rVV10 single point, 31 runs: from 8 s (6 atoms, 1,372 k-points) to 4.8 min (84 atoms, 35 k-points, cell with vacuum) on 16 vCPUs (AMD EPYC), summing to 42 min.", "r²SCAN+rVV10 single point, 4 runs: from 10 s (6 atoms, 196 k-points) to 18 s (6 atoms, 210 k-points) on 4 vCPUs (AMD EPYC), summing to 54 s.", "r²SCAN+rVV10 single point, 4 runs: from 31 s (12 atoms, 132 k-points) to 54 s (6 atoms, 255 k-points) on 4 vCPUs, summing to 2.8 min.", "r²SCAN+rVV10 relaxation in a fixed cell, 6 runs (cell with vacuum): from 53 s (36 atoms, 12 k-points, 6 steps) to 6.2 min (84 atoms, 9 k-points, 12 steps) on 16 vCPUs (AMD EPYC), summing to 16 min.", "r²SCAN+rVV10 single point with band energies, 3 runs (bands at 17 k-points, cell with vacuum): from 99 s (54 atoms, 15 k-points) to 5.7 min (84 atoms, 12 k-points) on 16 vCPUs (AMD EPYC), summing to 11 min.", "r²SCAN+rVV10 single point with band energies (6 atoms, 144 k-points, bands at 1 k-point): 7 s on 4 vCPUs (AMD EPYC).", "HSE06 single point with band energies, 2 runs (6 atoms, 144 k-points): 24 s (bands at 1 k-point) and 34 s (bands at 5 k-points) on 16 vCPUs (AMD EPYC).", "HSE06 single point, 3 runs (cell with vacuum): from 2.9 min (36 atoms, 6 k-points) to 3.4 min (60 atoms, 4 k-points) on 16 vCPUs (AMD EPYC), summing to 9.6 min.", "Together these used 23 vCPU-hours.", "These runs were for 11 cuts of its faces together."]}}